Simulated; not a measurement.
{"formula": "Sc3AgO", "space_group": "I4/mcm", "property": "orbital make-up of the electronic states", "method": {"name": "r²SCAN, with Löwdin's projections of the states", "program": "our DFT code", "known_error": "In our tests on 61 crystals, our DFT code and VASP agreed within 0.05 eV on a centre and 1 point on a share nine times in ten, but another choice of orbitals often changes a share by 10 to 60% of itself, and typically moves a centre by 0.1 eV, or by 0.3 for an early metal's d and 0.7 for a metal's p."}, "notes": ["Our DFT code projects the states on free atoms' orbitals, made orthogonal by Löwdin's method, and our own script averages over energy, so counts and shares are approximate.", "A shell's centre is the mean energy of the middle 80% of its filled states, over all its element's atoms, and its marks are the means around their 10% and 90% points. Its count includes its share of the bonds, so a formally empty shell has one too.", "What a shell has below the lowest energy that is counted, as in the 2s bands of N, O and F, is left out, so its count can be short.", "Energies are from the Fermi level, and states are counted down to −12 eV. A shell may have gaps between its marks, so its centre is a mean and needn't be a level. Weight in a distant band can pull a mark far out, and the centre too.", "Densities of states are of both spins, and are converged to about 5%, except beside narrow peaks and in dips. Those at the Fermi level are averaged over about 0.1 eV, so beside a steep edge they take in its tail.", "The rest of the states lies in shells that aren't named, such as most elements' outer s, or in no orbital, as between the atoms. Most metals' empty p shells aren't projected on, so their neighbours' counts and shares take in part of that weight.", "The d shell of Sc is wide enough to take in part of the neighbours' states, so its weight in the filled states and at the Fermi level can be too high.", "The remaining notes are on the crystal's structure and ground state.", "r²SCAN puts Cu's and Ag's filled d levels too high, so such a compound's gap is typically 0.6 to 1.1 eV too narrow, and can close."], "structure": {"cell": {"a": 6.155, "c": 8.913}, "sites": [["Sc", "4a", 0, 0, 0.25], ["Sc", "8h", 0.1998, 0.6998, 0], ["Ag", "4b", 0, 0.5, 0.25], ["O", "4c", 0, 0, 0]], "relaxed_in": "r²SCAN", "starting_structure": "a calculated one from the Open Quantum Materials Database"}, "values": {"filled_shells": {"Sc 3d": {"electrons_per_atom": 1.8, "centre_eV": -1.88, "lower_mark_eV": -6.5, "upper_mark_eV": -0.3}, "Ag 4d": {"electrons_per_atom": 9.7, "centre_eV": -5.3, "lower_mark_eV": -5.4, "upper_mark_eV": -5.1}, "O 2p": {"electrons_per_atom": 5.0, "centre_eV": -6.86, "lower_mark_eV": -7.5, "upper_mark_eV": -6.0}}, "states_at_the_fermi_level_per_eV_per_atom": 0.27, "mean_states_per_eV_per_atom_in_ranges_from_the_fermi_level": {"−1.5 to 0 eV": 0.62, "−0.3 to 0 eV": 0.34, "0 to 0.3 eV": 0.38, "0 to 1.5 eV": 0.88}, "shares_at_the_fermi_level_percent": {"Sc 3d": 84, "Ag 4d": 3, "O 2p": 1, "the rest": 12}, "states_at_the_fermi_level_per_eV_per_atom_of_its_element": {"Sc 3d": 0.38, "Ag 4d": 0.038, "O 2p": 0.009}}, "ground_state": {"method": "r²SCAN", "program": "our DFT code", "energy_above_hull_meV_per_atom": 0, "magnetic_order": "none"}, "notes_on_the_results": {"notes": ["Within 1.5 eV of the Fermi level the density of states, per eV and atom and averaged over about 0.1 eV, is highest (1.52) at +1.25 eV. Within 1.5 eV of the Fermi level it is lowest (0.27) at −0.05 eV."]}, "run_times": {"this_property": ["Our DFT code, r²SCAN single point with density of states (10 atoms, 8×8×8 k-mesh, 15×15×15 k-mesh for the density of states): 22 s on 16 vCPUs (AMD EPYC)."]}}